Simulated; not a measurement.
{"formula": "LiTaO3", "space_group": "R3c", "property": "the elastic constants, and the bulk, shear and Young's moduli, in a hybrid", "method": {"name": "small strains in a hybrid, starting from the crystal as relaxed in HSEsol", "program": "dft", "run_in": "HSEsol", "as_run": ["The DFT code strained the relaxed crystal in HSEsol. Its stresses are corrected for a coarse k-mesh by runs of r²SCAN."], "in_general": "The crystal is strained slightly along each independent direction, in the hybrid that relaxed it and its own magnetic order. Each cell's atoms are relaxed on a coarse k-mesh, and r²SCAN's change of stress on a fine one corrects for that, except in a magnetic or correlated insulator, or where a strain nearly closes r²SCAN's gap. The moduli are Hill's means at 0 K. The DFT code relaxes the crystal and each strained cell's atoms, and gives the stresses. Our own scripts combine them and fit the constants."}, "notes": ["The DFT code strained the relaxed crystal in HSEsol. Its stresses are corrected for a coarse k-mesh by runs of r²SCAN."], "values": {"bulk_modulus_in_GPa": 139, "shear_modulus_in_GPa": 99, "Young's_modulus_in_GPa": 239}, "structure": {"cell": {"a": 5.102, "c": 13.692}, "sites": [["Li", "6a", 0, 0, 0], ["Ta", "6a", 0, 0, 0.2167], ["O", "18b", 0.0477, 0.3442, 0.286]], "relaxed_in": "HSEsol", "starting_structure": "a measured one from the Crystallography Open Database"}, "notes_on_the_results": {"notes": ["Elastic constants in GPa (atoms relaxed under strains of about 1%, x along a and y in the plane of a and b): C₁₁ = 252, C₁₂ = 53.4, C₁₃ = 88.5, C₃₃ = 297, C₄₄ = 104, C₁₄ = −11.7.", "A polycrystal, by Hill's mean: bulk modulus 139 GPa, shear modulus 98.7 GPa, Young's modulus 239 GPa, Poisson's ratio 0.21.", "Held at the hybrid's lattice and not its own, and with its atoms relaxed, r²SCAN gives a bulk modulus of 148 GPa and a shear modulus of 97.4 GPa."]}, "run_times": {"this_calculation": ["r²SCAN relaxation in a fixed cell for the elastic constants (10 atoms, 6×6×6 k-mesh, 5 steps): 23 s on 4 vCPUs (Intel Xeon).", "r²SCAN relaxation in a fixed cell for the elastic constants, 4 runs (10 atoms, 6×6×6 k-mesh): from 7 s (6 steps) to 15 s (7 steps) on 16 vCPUs, summing to 44 s.", "HSEsol relaxation in a fixed cell for the elastic constants, 4 runs (10 atoms, 3×3×3 k-mesh): from 26 s to 52 s (both of those: 5 steps) on 16 vCPUs (AMD EPYC), summing to 2.3 min.", "r²SCAN single point for the elastic constants, 8 runs (10 atoms): from 5 s (3×3×3 k-mesh) to 20 s (6×6×6 k-mesh) on 4 vCPUs (Intel Xeon), summing to 96 s.", "Together these used 57 vCPU-minutes."]}}